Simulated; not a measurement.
{"formula": "Ag3In", "space_group": "Pm-3m", "property": "lattice thermal conductivity", "of": {"temperature_K": 300}, "method": {"name": "the phonons' Boltzmann equation with three-phonon, four-phonon and isotope scattering but none by electrons, and wave-like tunnelling between branches, on forces from r²SCAN", "program": "The DFT code, phono3py 4.13 and FourPhonon 1.3, with our own scripts for the force constants", "known_error": "In our test on six metals, against the lattice's part in published calculations that have the electrons' scattering, three came within 15% and three were about 2 to 4 times too high, and four carbides and nitrides that we checked for their high values were 4 to 9 times too high."}, "notes": ["The conductivity is a mean over directions, for the perfect lattice as it is at 0 K, whether or not that survives to this temperature.", "The force constants were fitted to the forces in 72 randomly displaced supercells, without the long-range forces of Born charges, which need a gap.", "In r²SCAN the crystal has no gap, or one of under 0.1 eV. Heat that electrons carry, which is most of a good metal's, is left out, and so is their scattering of phonons. In our test, InAs, InSb and black phosphorus, whose calculated gaps are under 0.1 eV, came within 13% of their measured conductivities. Cu, TiC and θ-TaN came within 15% of the lattice's part in published calculations that have that scattering, but W was 4 times as high. Al was about 2 to 3.5 times as high as published even without it.", "The strongest bonds set the cubic forces' share, which says little of a loosely held atom.", "The carriers' medians are weighted by the heat that each mode carries, and that of the free path needn't be the product of the other two. These medians follow whichever modes still carry the heat, so more scattering can raise them.", "Branches are counted from the lowest at each wavevector.", "The phonons' mesh has 3,375 wavevectors, and a listed mode's share of the heat is that of all its equivalent wavevectors together. The modes nearest Γ also stand for the longer waves that the mesh misses, so their shares, and those of the lowest frequencies, depend on the mesh. The four-phonon rates are sampled at random, so the lifetime and share of a mode that is scattered mostly that way can be far off.", "Tunnelling between branches is in the conductivity, and is left out of the shares of the heat and of the medians. Tunnelling isn't calculated again for any figure in grains, with one isotope or without four-phonon scattering.", "The grains' walls are taken to scatter every phonon.", "The heat capacity and the diffusivity too are the vibrations' alone.", "The supercells' electrons are smeared by 0.2 eV, which weakens any anomaly that comes from the Fermi surface.", "Wavevectors q are in the reciprocal axes of the conventional cell.", "The remaining notes are on the crystal's structure and ground state.", "A real form can lie above another if it is made at high pressure or temperature. DFT can also misrank two forms, as r²SCAN puts rutile above anatase, and hcp Co above bcc."], "caution": "Some of these results are doubtful; see the notes after them.", "values": {"conductivity_W_per_m_K": 1.9, "isotopically_pure_conductivity_W_per_m_K": 1.9, "conductivity_in_100_nm_grains_W_per_m_K": 1.7, "lattice_thermal_diffusivity_mm2_per_s": 0.86, "isochoric_heat_capacity_MJ_per_m3_K": 2.22, "heat_carriers": {"median_free_path_nm": 3.6, "median_speed_km_per_s": 1.6, "median_lifetime_ps": 1.9, "percent_of_heat_capacity_that_carries_half_the_heat": 5.1}, "frequency_below_which_heat_is_carried_cm-1": {"50%": 57, "90%": 106}, "percent_of_heat_by_frequency_cm-1": {"0 to 20": 13, "20 to 40": 23, "40 to 60": 15, "60 to 80": 17, "80 to 100": 16, "100 to 120": 11, "over 120": 5}, "percent_of_heat_by_branch": {"1": 18, "2": 14, "3": 30, "4": 4, "5": 4, "6": 4, "7 to 12": 27}, "modes_that_carry_the_most_heat": [{"branch": 3, "at": "q = (1/15, 0, 0)", "equivalent_wavevectors": 6, "frequency_cm-1": 16, "speed_km_per_s": 3.1, "lifetime_ps": 58, "percent_of_heat": 6.0}, {"branch": 3, "at": "q = (1/15, 1/15, 0)", "equivalent_wavevectors": 12, "frequency_cm-1": 26, "speed_km_per_s": 3.5, "lifetime_ps": 19, "percent_of_heat": 4.2}, {"branch": 3, "at": "q = (2/15, 1/15, 0)", "equivalent_wavevectors": 24, "frequency_cm-1": 40, "speed_km_per_s": 3.4, "lifetime_ps": 9.5, "percent_of_heat": 3.1}, {"branch": 3, "at": "q = (2/15, 0, 0)", "equivalent_wavevectors": 6, "frequency_cm-1": 33, "speed_km_per_s": 3.1, "lifetime_ps": 24, "percent_of_heat": 1.8}, {"branch": 1, "at": "q = (2/15, 1/15, 0)", "equivalent_wavevectors": 24, "frequency_cm-1": 16, "speed_km_per_s": 2.2, "lifetime_ps": 12, "percent_of_heat": 1.6}, {"branch": 3, "at": "q = (1/15, 1/15, 1/15)", "equivalent_wavevectors": 8, "frequency_cm-1": 33, "speed_km_per_s": 3.5, "lifetime_ps": 12, "percent_of_heat": 1.6}, {"branch": 3, "at": "q = (2/15, 1/15, 1/15)", "equivalent_wavevectors": 24, "frequency_cm-1": 45, "speed_km_per_s": 3.4, "lifetime_ps": 4.9, "percent_of_heat": 1.6}, {"branch": 1, "at": "q = (1/15, 0, 0)", "equivalent_wavevectors": 6, "frequency_cm-1": 11, "speed_km_per_s": 2.0, "lifetime_ps": 29, "percent_of_heat": 1.2}], "heat_capacity_weighted_anharmonic_linewidth_percent_of_frequency": 6.0, "cubic_forces_at_classical_thermal_displacements_percent_of_harmonic": 25, "four_phonon_percent_of_heat_carrying_phonons_scattering": 20, "tunnelling_percent_of_conductivity": 10}, "structure": {"cell": {"a": 4.186}, "sites": [["Ag", "3c", 0, 0.5, 0.5], ["In", "1a", 0, 0, 0]], "relaxed_in": "r²SCAN", "starting_structure": "a measured one from the Crystallography Open Database"}, "ground_state": {"method": "r²SCAN", "program": "dft", "energy_above_hull_meV_per_atom": 13, "magnetic_order": "none"}, "notes_on_the_results": {"notes": ["The conductivity would be 27% higher without four-phonon scattering, and 2% lower in the relaxation-time approximation.", "Our own correction for the longest sound waves, which phono3py's mesh samples poorly, gives 6% of the conductivity.", "At 300 K its phonons are strongly damped. Heat then also shifts their frequencies, which is left out, and can change the value by a third or more.", "A separate calculation of its harmonic spectrum, by frozen waves, found no imaginary mode at its own wavevectors.", "The remaining notes are on the crystal's structure and ground state.", "The crystal lies 13 meV per atom above another structure of this formula, one built by analogy with a form of Au₃In, in space group Pmmn."]}, "run_times": {"this_property": ["Drawing of randomly displaced supercells: 1 s on 4 vCPUs (AMD EPYC).", "r²SCAN single point, 74 runs: from 10 s (16 atoms, 75 k-points) to 84 s (32 atoms, 80 k-points) on 16 vCPUs, summing to 34 min.", "r²SCAN single point, 2 runs (16 atoms, 4×4×4 k-mesh): 59 to 68 s each on 4 vCPUs (Intel Xeon).", "phono3py and FourPhonon, phonon Boltzmann transport with three-phonon scattering and randomly sampled four-phonon processes, after a fit of force constants to given forces (4 atoms, 3,375 three-phonon q-points): 80 s on 16 vCPUs (AMD EPYC).", "Together these used 9.5 vCPU-hours."]}}